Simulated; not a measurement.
{"formula": "CaPbZn2F8", "space_group": "I-4", "property": "orbital make-up of the electronic states", "method": {"name": "r²SCAN, with Löwdin's projections of the states", "program": "our DFT code", "known_error": "In our tests on 61 crystals, our DFT code and VASP agreed within 0.05 eV on a centre and 1 point on a share nine times in ten, but another choice of orbitals often changes a share by 10 to 60% of itself, and typically moves a centre by 0.1 eV, or by 0.3 for an early metal's d and 0.7 for a metal's p."}, "notes": ["Our DFT code projects the states on free atoms' orbitals, made orthogonal by Löwdin's method, and our own script averages over energy, so counts and shares are approximate.", "A shell's centre is the mean energy of the middle 80% of its filled states, over all its element's atoms, and its marks are the means around their 10% and 90% points. Its count includes its share of the bonds, so a formally empty shell has one too.", "What a shell has below the lowest energy that is counted, as in the 2s bands of N, O and F, is left out, so its count can be short.", "In our tests against measurement (in arXiv:1505.05245 and arXiv:2007.11150), r²SCAN put the d states of Zn and Cd 1.6 to 3.2 eV too high.", "Energies are from the valence-band top, and states are counted down to −12 eV, or −17 for Pb 6s and Zn 3d. A shell may have gaps between its marks, so its centre is a mean and needn't be a level. Weight in a distant band can pull a mark far out, and the centre too.", "The shares of the highest filled and the lowest empty state are means over any states that are degenerate with them. Those within 0.3 eV can differ, since a flatter band nearby can outweigh that state.", "The empty d shell of Ca is projected on for the shares, and not for the counts.", "The d shell of Ca is wide enough to take in part of the neighbours' states, so its weight in the filled states can be too high.", "These states are calculated without spin–orbit coupling, which would split Pb 6p.", "The remaining notes are on the crystal's structure and ground state.", "Without spin–orbit coupling, the gap in r²SCAN of a halide of Tl or Pb is typically about 10% too narrow.", "With spin–orbit coupling a gap in r²SCAN is usually too narrow, so it needn't be nearer the real one than the gap without."], "caution": "Some of these results are doubtful; see the notes after them.", "values": {"filled_shells": {"Pb 6s": {"electrons_per_atom": 1.9, "centre_eV": -3.99, "lower_mark_eV": -6.5, "upper_mark_eV": -0.1}, "Pb 6p": {"electrons_per_atom": 0.6, "centre_eV": -3.61, "lower_mark_eV": -5.0, "upper_mark_eV": -2.2}, "Zn 3d": {"electrons_per_atom": 9.9, "centre_eV": -3.57, "lower_mark_eV": -4.9, "upper_mark_eV": -1.5}, "F 2p": {"electrons_per_atom": 5.7, "centre_eV": -2.9, "lower_mark_eV": -4.8, "upper_mark_eV": -1.5}}, "shares_within_0.3_eV_of_the_valence_band_top_percent": {"F 2p": 59, "Pb 6s": 34, "Zn 3d": 5, "the rest": 2}, "shares_within_0.3_eV_of_the_conduction_band_bottom_percent": {"Pb 6p": 35, "F 2p": 11, "Ca 3d": 2, "Pb 6s": 1, "the rest": 50}, "shares_of_the_highest_filled_state_percent": {"F 2p": 59, "Pb 6s": 30, "Zn 3d": 9, "Ca 3d": 1, "the rest": 2}, "shares_of_the_lowest_empty_state_percent": {"Pb 6p": 37, "F 2p": 12, "Ca 3d": 2, "Pb 6s": 1, "the rest": 48}}, "structure": {"cell": {"a": 5.382, "c": 11.428}, "sites": [["Ca", "2a", 0, 0, 0], ["Pb", "2c", 0, 0.5, 0.25], ["Zn", "2b", 0, 0, 0.5], ["Zn", "2d", 0, 0.5, 0.75], ["F", "8g", 0.158, 0.2442, 0.8414], ["F", "8g", 0.183, 0.7463, 0.419]], "relaxed_in": "r²SCAN", "starting_structure": "a calculated one from the Alexandria database"}, "ground_state": {"method": "r²SCAN", "program": "our DFT code", "energy_above_hull_meV_per_atom": 29, "magnetic_order": "none"}, "notes_on_the_results": {"notes": ["The rest of the states lies in shells that aren't named, such as most elements' outer s, or in no orbital, as between the atoms. At the conduction-band bottom it is so large that the named shells are a poor description. Most metals' empty p shells aren't projected on, so their neighbours' counts and shares take in part of that weight."]}, "run_times": {"this_property": ["Our DFT code, r²SCAN single point with density of states, 2 runs (12 atoms, 5×5×5 k-mesh, 12×12×12 k-mesh for the density of states): 30 to 66 s each on 16 vCPUs (Intel Xeon).", "Of these, the runs added for the analysis of the shells (methods run: r²SCAN) used 18 vCPU-minutes.", "Of these, the runs added for the analysis of the band edges (methods run: r²SCAN) used 8.0 vCPU-minutes.", "A calculation may also rest on runs that weren't added for it."]}}